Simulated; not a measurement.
{"material": "amorphous Hf₀.₉Ti₀.₁O₂ on monolayer MoS₂", "family": "amorphous insulators on monolayer channels", "design": {"channel": "MoS2", "host": "Hf", "guest": "Ti", "share": 0.1, "nitrogen": 0}, "what": "one cell of amorphous Hf₀.₉Ti₀.₁O₂", "formula": "Hf30Ti3O66", "method": "Quenched from the melt with the learned potential PET-MAD, which also gave the vibrations, and relaxed with its cell in r²SCAN (our DFT code). The gap with vibrations is from one snapshot, so its difference from the gap at rest is noisy. A gap is at Γ. It passes over one filled level for every 20 anions, and up to as many empty ones that are spread over fewer than ten atoms. The optical permittivity is from r²SCAN in VASP.", "check_against_measurements": {"summary": "This method failed its check, against 20 barriers for holes by photoemission on MoS₂ and WS₂ of one or more layers. A change of insulator was 1.31 eV off (root mean square), where 0.5 was allowed and predicting no change gives 1.28. The values were 1.0 eV off, and the worst, one each of TiO₂ and ZnO, 2.5 eV. Three changes of channel on silica were 0.95 eV off, against 0.57. Six conduction edges by internal photoemission were from 0.4 eV too low to 1.4 eV too high. These figures are from before hydrogen was tethered to the anions in the melt. The channel's gap, which the barrier for electrons subtracts, is unchecked, as are the density, the permittivity and the bonds.", "properties": {}}, "caveats": ["By our own rule, a cell is partly crystallised if its cations' strongest Bragg peak is over half a perfect crystal's. Glassy ones have 0.15 to 0.4 of it, and some lie between.", "The hybrid's gaps of these glasses can miss those of real films by about 2 eV either way. Silica's is 9.9 eV against a measured 8.9 (Afanas'ev and Stesmans, 2000)."], "quench_ps": 13.8, "partly_crystallised": false, "density_g_cm3": 8.895, "optical_permittivity_zz": 4.262, "gap_ev": {"r2scan": 4.199, "hse06": 5.372, "dielectric_dependent_pbe0": 5.99, "dielectric_dependent_pbe0_with_vibrations": 5.907}, "cations": {"Hf": {"anions_around": 6.6, "median_bond_angstrom": 2.121}, "Ti": {"anions_around": 5.0, "median_bond_angstrom": 1.861}}, "largest_force_left_ev_angstrom": 0.021, "structure_from_learned_potential": {"lattice_angstrom": [[10.698, 0.0, 0.0], [0.0, 10.698, 0.0], [0.0, 0.0, 10.698]], "sites_fractional": [["Hf", 0.2864, 0.0229, 0.3623], ["Hf", 0.4645, 0.8508, 0.9337], ["Hf", 0.7373, 0.544, 0.8585], ["Hf", 0.6776, 0.0827, 0.0672], ["Hf", 0.578, 0.8232, 0.2291], ["O", 0.1157, 0.3899, 0.3246], ["O", 0.5585, 0.1324, 0.9199], ["Hf", 0.9527, 0.8663, 0.6804], ["O", 0.4881, 0.6562, 0.3086], ["O", 0.7252, 0.7124, 0.2678], ["O", 0.2368, 0.6796, 0.3842], ["O", 0.6284, 0.0005, 0.6242], ["O", 0.4524, 0.8676, 0.729], ["Hf", 0.8239, 0.8409, 0.9348], ["O", 0.0884, 0.6945, 0.0398], ["O", 0.3816, 0.4748, 0.9496], ["O", 0.021, 0.6684, 0.7057], ["O", 0.9806, 0.8686, 0.2569], ["Ti", 0.2481, 0.4863, 0.3356], ["O", 0.289, 0.883, 0.5133], ["O", 0.7937, 0.1601, 0.9308], ["O", 0.2761, 0.6034, 0.1761], ["Hf", 0.1467, 0.7465, 0.2146], ["O", 0.5789, 0.2278, 0.1567], ["Hf", 0.3925, 0.5745, 0.7744], ["O", 0.7614, 0.402, 0.386], ["Hf", 0.9541, 0.1526, 0.822], ["Hf", 0.6539, 0.5597, 0.3896], ["O", 0.8922, 0.0871, 0.4299], ["O", 0.0208, 0.822, 0.4996], ["O", 0.8001, 0.8702, 0.5519], ["O", 0.0092, 0.3365, 0.8124], ["O", 0.794, 0.7376, 0.7618], ["O", 0.6407, 0.8937, 0.8752], ["O", 0.391, 0.1486, 0.7192], ["Hf", 0.189, 0.3555, 0.8937], ["Hf", 0.4819, 0.3008, 0.8743], ["O", 0.1387, 0.1591, 0.8778], ["O", 0.0819, 0.5443, 0.5106], ["O", 0.2354, 0.1027, 0.5431], ["Hf", 0.643, 0.8145, 0.6777], ["O", 0.9383, 0.3434, 0.5296], ["O", 0.8299, 0.6599, 0.9881], ["O", 0.8063, 0.9447, 0.0886], ["Hf", 0.6773, 0.1102, 0.7701], ["Hf", 0.1557, 0.7117, 0.5589], ["Hf", 0.9686, 0.5394, 0.0786], ["O", 0.3114, 0.9629, 0.9099], ["Hf", 0.0144, 0.4642, 0.6724], ["O", 0.1068, 0.1014, 0.3457], ["O", 0.8214, 0.4741, 0.7085], ["Hf", 0.3068, 0.9819, 0.6943], ["O", 0.8917, 0.4242, 0.2025], ["O", 0.5701, 0.6343, 0.7949], ["O", 0.1677, 0.8438, 0.7143], ["O", 0.4069, 0.182, 0.4088], ["O", 0.6611, 0.1912, 0.4743], ["Hf", 0.7293, 0.3404, 0.5718], ["Hf", 0.7323, 0.3598, 0.1251], ["O", 0.4561, 0.9014, 0.3505], ["O", 0.8066, 0.1796, 0.1776], ["O", 0.153, 0.3106, 0.6166], ["O", 0.0011, 0.852, 0.877], ["O", 0.3724, 0.3868, 0.7361], ["O", 0.6105, 0.2843, 0.7286], ["Hf", 0.0474, 0.1693, 0.5189], ["Ti", 0.7286, 0.0411, 0.4723], ["Hf", 0.3325, 0.2739, 0.579], ["O", 0.3296, 0.1254, 0.1936], ["O", 0.3353, 0.4293, 0.4643], ["O", 0.0008, 0.6249, 0.2607], ["O", 0.612, 0.482, 0.2052], ["O", 0.8344, 0.6161, 0.4541], ["O", 0.6131, 0.4162, 0.959], ["O", 0.8392, 0.4326, 0.9808], ["O", 0.3264, 0.7138, 0.8891], ["O", 0.5952, 0.4688, 0.5406], ["O", 0.3358, 0.6543, 0.6143], ["Hf", 0.1378, 0.7165, 0.8597], ["Hf", 0.4148, 0.7467, 0.4586], ["Hf", 0.9453, 0.4715, 0.3785], ["Ti", 0.4357, 0.2429, 0.251], ["O", 0.7127, 0.9425, 0.3292], ["O", 0.1752, 0.5287, 0.7966], ["O", 0.8264, 0.1966, 0.6818], ["O", 0.837, 0.9819, 0.7877], ["O", 0.3695, 0.3952, 0.2243], ["O", 0.3269, 0.2441, 0.9775], ["Hf", 0.9467, 0.0537, 0.2305], ["Hf", 0.8588, 0.7906, 0.3809], ["O", 0.0268, 0.0513, 0.6648], ["Hf", 0.4441, 0.5464, 0.1167], ["O", 0.1067, 0.4266, 0.0347], ["Hf", 0.2314, 0.0834, 0.0296], ["O", 0.0563, 0.078, 0.088], ["O", 0.5153, 0.7179, 0.0671], ["O", 0.5891, 0.7238, 0.5228], ["O", 0.5357, 0.9518, 0.0948], ["O", 0.2356, 0.908, 0.2107]]}, "structure_after_r2scan": {"lattice_angstrom": [[10.807, -0.064, -0.198], [-0.064, 10.641, -0.112], [-0.198, -0.112, 10.645]], "sites_fractional": [["Hf", 0.2867, 0.0239, 0.3651], ["Hf", 0.4698, 0.8534, 0.9346], ["Hf", 0.7367, 0.5436, 0.8539], ["Hf", 0.6804, 0.0805, 0.0653], ["Hf", 0.5721, 0.824, 0.2338], ["O", 0.1087, 0.3911, 0.3183], ["O", 0.561, 0.1293, 0.9159], ["Hf", 0.9546, 0.8667, 0.6805], ["O", 0.4837, 0.6514, 0.3099], ["O", 0.7174, 0.7127, 0.2699], ["O", 0.2331, 0.6768, 0.3855], ["O", 0.6304, 0.9985, 0.6199], ["O", 0.4571, 0.8731, 0.7317], ["Hf", 0.8316, 0.8416, 0.9353], ["O", 0.0863, 0.6917, 0.0393], ["O", 0.3782, 0.4739, 0.9511], ["O", 0.0231, 0.6691, 0.7079], ["O", 0.9811, 0.8698, 0.2563], ["Ti", 0.2448, 0.4823, 0.3306], ["O", 0.2899, 0.8821, 0.5154], ["O", 0.7944, 0.1612, 0.93], ["O", 0.2704, 0.5989, 0.177], ["Hf", 0.1424, 0.7451, 0.2175], ["O", 0.5789, 0.225, 0.1559], ["Hf", 0.3935, 0.5774, 0.7774], ["O", 0.7603, 0.4015, 0.3863], ["Hf", 0.9532, 0.1548, 0.8241], ["Hf", 0.6541, 0.5588, 0.3887], ["O", 0.8947, 0.0844, 0.425], ["O", 0.0217, 0.8207, 0.5001], ["O", 0.8026, 0.8683, 0.5506], ["O", 0.0114, 0.3369, 0.8111], ["O", 0.7951, 0.7351, 0.7621], ["O", 0.6482, 0.893, 0.8828], ["O", 0.3896, 0.1537, 0.7255], ["Hf", 0.1901, 0.3593, 0.9015], ["Hf", 0.4783, 0.2942, 0.8693], ["O", 0.1393, 0.1612, 0.8779], ["O", 0.0783, 0.5439, 0.5124], ["O", 0.236, 0.1011, 0.5462], ["Hf", 0.6457, 0.8159, 0.6797], ["O", 0.9383, 0.3402, 0.5281], ["O", 0.8292, 0.6606, 0.9889], ["O", 0.8149, 0.9496, 0.0894], ["Hf", 0.6787, 0.1126, 0.768], ["Hf", 0.156, 0.7114, 0.5604], ["Hf", 0.9652, 0.5374, 0.0772], ["O", 0.3152, 0.9642, 0.9122], ["Hf", 0.0154, 0.4634, 0.6727], ["O", 0.1093, 0.1037, 0.3461], ["O", 0.8235, 0.474, 0.7061], ["Hf", 0.3088, 0.9819, 0.6967], ["O", 0.8813, 0.4311, 0.1997], ["O", 0.5695, 0.6394, 0.7985], ["O", 0.1698, 0.8458, 0.7165], ["O", 0.4061, 0.1844, 0.4122], ["O", 0.6628, 0.1872, 0.466], ["Hf", 0.729, 0.3391, 0.5696], ["Hf", 0.7267, 0.3605, 0.1167], ["O", 0.4525, 0.8991, 0.3546], ["O", 0.8081, 0.1837, 0.1758], ["O", 0.155, 0.3121, 0.6166], ["O", 0.0063, 0.8552, 0.8786], ["O", 0.3814, 0.3921, 0.7306], ["O", 0.6095, 0.2807, 0.7217], ["Hf", 0.0494, 0.1671, 0.5191], ["Ti", 0.7335, 0.0402, 0.4721], ["Hf", 0.3314, 0.2764, 0.5789], ["O", 0.3317, 0.1226, 0.195], ["O", 0.3285, 0.4301, 0.4652], ["O", 0.996, 0.6281, 0.262], ["O", 0.6087, 0.48, 0.2012], ["O", 0.8354, 0.6175, 0.4515], ["O", 0.614, 0.4137, 0.9499], ["O", 0.8387, 0.4312, 0.9734], ["O", 0.3276, 0.7178, 0.8896], ["O", 0.5966, 0.4665, 0.5368], ["O", 0.3359, 0.6564, 0.6171], ["Hf", 0.1408, 0.7186, 0.8624], ["Hf", 0.4122, 0.7438, 0.4601], ["Hf", 0.9419, 0.4708, 0.3788], ["Ti", 0.441, 0.2411, 0.253], ["O", 0.7102, 0.9431, 0.3271], ["O", 0.1768, 0.5281, 0.7994], ["O", 0.825, 0.1948, 0.68], ["O", 0.8383, 0.9798, 0.7871], ["O", 0.3705, 0.3913, 0.2267], ["O", 0.3297, 0.2441, 0.9796], ["Hf", 0.9489, 0.0558, 0.2247], ["Hf", 0.8611, 0.7908, 0.377], ["O", 0.0252, 0.053, 0.6658], ["Hf", 0.438, 0.5475, 0.1226], ["O", 0.1035, 0.4234, 0.0398], ["Hf", 0.2315, 0.0848, 0.028], ["O", 0.0581, 0.0806, 0.0861], ["O", 0.5072, 0.7187, 0.0708], ["O", 0.5869, 0.7224, 0.5253], ["O", 0.5395, 0.9529, 0.098], ["O", 0.2317, 0.9063, 0.2144]]}, "run_times": ["r²SCAN and HSE06 on the channel in our DFT code, 2 runs (3 to 12 atoms): 8 to 30 s each on 16 vCPUs (AMD EPYC, Intel Xeon).", "melt, quench and vibrations of the glass with PET-MAD, 6 runs (99 atoms): 1,401 to 1,451 s each on 4 vCPUs (AMD EPYC).", "r²SCAN relaxation of the glass in our DFT code, 6 runs (99 atoms): 182 to 562 s each on 16 vCPUs (AMD EPYC).", "levels of the glass in our DFT code, once with HSE06 and twice with dielectric-dependent PBE0, 6 runs (99 atoms): 435 to 839 s each on 16 vCPUs (AMD EPYC, Intel Xeon).", "melt and quench of the film with PET-MAD, 16 runs (123 atoms): 1,902 to 2,553 s each on 4 vCPUs (AMD EPYC).", "relaxation of the sheet on the film with PET-MAD and D3, 16 runs (159 atoms): 427 to 635 s each on 4 vCPUs (AMD EPYC).", "r²SCAN+rVV10 relaxation of the stack in our DFT code, 16 runs (159 atoms): 98 to 175 s each on 16 vCPUs (AMD EPYC, Intel Xeon)."]}